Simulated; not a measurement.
{"formula": "Sm2GeB2O8", "space_group": "Pbcn", "property": "Bader charges", "method": {"name": "r²SCAN, with Bader's analysis of the density", "program": "our DFT code", "known_error": "In our tests on ten compounds of lanthanides with 4f in the core, our DFT code's charge on the lanthanide was 0.03 to 0.08 e higher than VASP's, and no other element's differed by more."}, "notes": ["Sites are numbered by element in the order of the structure's list, and are given only where an element's atoms differ by 0.05 e or more.", "A Bader charge is not an oxidation state: in a salt it's usually smaller, and in an alloy it also counts how the atoms share the space.", "Our own script averages the atoms' charges, and gives any maximum of the density on a bond between two like atoms of a non-metal or metalloid to those atoms.", "The remaining notes are on the crystal's structure and ground state.", "Sm is calculated as trivalent, with its 4f electrons held in the core, so their moment and levels are left out. Its PAW file is pslibrary's, regenerated with an added f projector that was set by agreement with VASP.", "Sm's empty 4f level may really lie below the conduction band, and narrow the gap.", "The gap in r²SCAN is usually too narrow, unless a real 4f level lies inside it."], "values": {"mean_charges_e": {"Sm": 2.28, "Ge": 2.47, "B": 2.42, "O": -1.48}, "charges_of_unlike_sites_e": {"O1": -1.34, "O2": -1.45, "O3": -1.54, "O4": -1.61}, "mean_basin_volumes_Å3": {"Sm": 14.9, "Ge": 7.6, "B": 1.2, "O": 12.8}}, "structure": {"cell": {"a": 13.606, "b": 4.442, "c": 9.38}, "sites": [["Sm", "8d", 0.1404, 0.0422, 0.0259], ["Ge", "4c", 0, 0.5745, 0.25], ["B", "8d", 0.2002, 0.4682, 0.2964], ["O", "8d", 0.0045, 0.205, 0.9012], ["O", "8d", 0.1065, 0.3447, 0.2332], ["O", "8d", 0.1922, 0.4618, 0.4489], ["O", "8d", 0.2171, 0.2211, 0.7406]], "relaxed_in": "r²SCAN", "starting_structure": "a measured one from the Crystallography Open Database"}, "ground_state": {"method": "r²SCAN", "program": "our DFT code", "energy_above_hull_meV_per_atom": 0, "magnetic_order_without_4f_moments": "none"}, "run_times": {"this_property": ["Our DFT code, r²SCAN single point with Bader charges (52 atoms, 72 k-points): 57 s on 16 vCPUs (AMD EPYC)."]}}